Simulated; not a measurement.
{"formula": "Fr3Mn2Br7", "space_group": "I4/mmm", "property": "magnetocrystalline anisotropy and orbital moments", "method": {"name": "r²SCAN with spin–orbit coupling, in the projected form, by second variation", "program": "dft", "known_error": "On insulators with first-row d³ or high-spin d⁵ ions in our tests, it missed the measured anisotropy by up to 0.35 meV per magnetic atom. On eight of those in the DFT code, second variation missed by up to 0.13 meV, which was half of that crystal's measured value, and gave the wrong sign for one with a tiny anisotropy. r²SCAN has no unique form for spins that can tilt. On 60 random magnets with small cells, in the DFT code but with older PAW data and coarser k-meshes, the spin–orbit part in its multicollinear form, which we trust less, differed from the projected form's by a median of 21%, and had the other sign for 6. In the projected form, second variation came within 10% of self-consistent runs for 56 of the 58 of those that had both."}, "notes": ["Spin–orbit coupling is added to the collinear state by second variation. In r²SCAN the spin moments within atomic spheres are Mn ±4.47 μB. This calculation leaves out the U, so its moments and gap differ from the ground state's. Without spin–orbit coupling, and on a rough k-mesh, the gap is about 3.5 eV.", "With so heavy an element, second variation can be a third off a self-consistent result.", "The anisotropy is for 0 K, and includes the dipolar energy. We haven't tested the orbital moments against measurements.", "The remaining notes are on the crystal's structure and ground state.", "Nearly all the compounds of Fr from which the hull is built are copies of like elements' compounds, so a missing competing phase is likelier than usual.", "In our tests on five chlorides and bromides, the gap in r²SCAN with a U was up to 1.5 eV too narrow.", "r²SCAN+U+rVV10 can choose the wrong magnetic order, or give one to a crystal that really has none."], "caution": "Some of these results are doubtful; see the notes after them.", "values": {"anisotropy_constant_MJ_per_m3": -0.0097, "anisotropy_energy_meV_per_magnetic_atom": -0.013, "easy_plane_at_right_angles_to": "c", "direction_is_clear_of_the_known_error": false, "orbital_moments_μB": {"spins along c": {"Mn": 0.013}, "spins along [1 −1 0]": {"Mn": 0.014}}}, "structure": {"cell": {"a": 5.416, "c": 28.602}, "sites": [["Fr", "2a", 0, 0, 0], ["Fr", "4e", 0, 0, 0.1826], ["Mn", "4e", 0, 0, 0.4042], ["Br", "2b", 0, 0, 0.5], ["Br", "4e", 0, 0, 0.3113], ["Br", "8g", 0, 0.5, 0.0932]], "relaxed_in": "r²SCAN+U+rVV10 (U = 1.7 eV on Mn)", "starting_structure": "a guess, made by putting other elements into another crystal's structure, with its cell estimated from like compounds, by learned potentials and a fit to DFT's volumes"}, "ground_state": {"method": "r²SCAN+U+rVV10", "program": "dft", "energy_above_hull_meV_per_atom": 20, "magnetic_order": "antiferromagnetic"}, "notes_on_the_results": {"notes": ["In the calculated order, spins are opposed in all of the Mn–Mn pairs at 5.42 Å and in all at 5.48 Å. The real crystal's pattern can be another.", "The spins come out lying in the plane at right angles to c. Along c they cost 0.0127 meV per magnetic atom more, so K = −0.0097 MJ/m³. K is less than semilocal functionals usually miss by in an insulator, so which direction is easier isn't settled. The order has less symmetry than the crystal, and this is for the domain whose spins are reversed by the shortest step along [1 −1 1] and kept by that along [111].", "In meV per magnetic atom, the energy along [1 −1 0] less that along c is made of −0.0220 from spin–orbit coupling in second variation and +0.0092 from the dipolar fields between the atoms (without a sample's shape). Half the change in each element's spin–orbit energy is Fr +0.0040, Mn −0.0160, Br −0.0101. That splits what two elements cause together equally between them, and would add up to the first part if second order were exact.", "Orbital moments are means over a site's atoms, projected on orthogonalised (Löwdin) atomic orbitals, in second variation, and positive where parallel to the atom's spin.", "The dipolar part is summed over the spin density of the run without spin–orbit coupling. It leaves out each atom's field on itself, taking an atom to be all the points that lie nearest to it. With touching spheres as the atoms, it would be +0.0093 meV per magnetic atom, in place of +0.0092.", "In its projected form, r²SCAN sees the spin density only along the direction that is being tested, so a tilt of the spins away from that direction has no exchange field.", "The finest k-mesh has 120 points, with a smearing of 0.05 eV. The directions are compared by their free energies at that smearing. The PAW data and the cutoff, of 528 eV, are the defaults of the DFT code."]}, "run_times": {"this_property": ["r²SCAN single point (24 atoms, 15 k-points, spin-polarised): 88 s on 8 vCPUs (Intel Xeon).", "NumPy and SciPy, dipolar sum over the spin density: 31 s on 8 vCPUs (Intel Xeon).", "r²SCAN single point with force-theorem magnetic anisotropy, continued from the converged state, 2 runs (24 atoms, 15 k-points, spin-polarised): 1.9 min and 6.8 min (120-point k-mesh for the non-self-consistent bands) on 8 vCPUs (Intel Xeon).", "Together these used 85 vCPU-minutes."]}}